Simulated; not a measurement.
{"formula": "Ba2La3S6", "space_group": "C2/m", "property": "relaxed structure and formation energy", "method": {"name": "r²SCAN+rVV10", "program": "dft"}, "notes": ["A learned potential took the relaxation's first steps, and DFT finished it. No distortion of lower symmetry was looked for, except any that an order of spins or orbitals brings, so the crystal may be unstable against one.", "The hull is built from a list of measured and predicted phases of these elements, in the same method. Most of those were relaxed by a learned potential and then loosely by DFT, which in a few left the potential's cell as it was.", "The states at the Fermi level are averaged over about 0.1 eV.", "A label such as La1 counts that element's sites, in the structure's order.", "The formation energy is relative to bcc Ba, double hcp La and orthorhombic S₈.", "Our list of phases has no other structure of this formula, so none was compared."], "values": {"formation_energy_eV_per_atom": -2.429, "energy_above_hull_meV_per_atom": 73, "cohesive_energy_eV_per_atom": 5.66, "band_gap_eV": 0.0, "states_at_fermi_level_per_eV_per_atom": 0.31, "unenhanced_sommerfeld_coefficient_mJ_per_K2_per_mol_of_atoms": 0.72, "density_g_per_cm3": 4.33, "volume_Å3_per_atom": 30.8, "magnetic_order": "none", "dimensions_of_bonding": 3, "is_polar": false, "nearest_neighbours_Å": {"La–S": 2.9, "Ba–S": 3.16}, "neighbours": {"Ba": "6 S (2 at 3.16 and 4 at 3.17 Å) [BaS₆ octahedron, angles 83 to 99°]", "La1": "6 S (2 at 2.90 and 4 at 2.93 Å) [LaS₆ octahedron, angles 85 to 95°]", "La2": "6 S (2 at 2.91, 2 at 2.92 and 2 at 2.93 Å) [LaS₆ octahedron, angles 85 to 95°]", "S1": "3 La (1 at 2.90 and 2 at 2.92 Å) and 2 Ba at 3.16 Å", "S2": "3 La (1 at 2.91 and 2 at 2.93 Å) and 2 Ba at 3.17 Å"}, "lowest_mixture_of_other_formulas": [{"formula": "BaLa2S4", "space_group": "Pnma", "share_of_atoms": 0.636, "formation_energy_eV_per_atom": -2.527, "structure_is_by_analogy": true}, {"formula": "BaS", "space_group": "Fm-3m", "share_of_atoms": 0.182, "formation_energy_eV_per_atom": -2.448, "structure_is_from": "the Materials Project"}, {"formula": "LaS", "space_group": "Fm-3m", "share_of_atoms": 0.182, "formation_energy_eV_per_atom": -2.466, "structure_is_from": "the Materials Project"}], "energy_above_that_mixture_meV_per_atom": 73}, "structure": {"cell": {"a": 7.354, "b": 12.701, "c": 7.646, "beta": 108.44}, "sites": [["Ba", "4g", 0, 0.1679, 0], ["La", "2c", 0, 0, 0.5], ["La", "4h", 0, 0.337, 0.5], ["S", "4i", 0.253, 0, 0.2767], ["S", "8j", 0.2355, 0.1699, 0.7177]], "relaxed_in": "r²SCAN+rVV10", "before_relaxation": {"source": "a guess, made by putting other elements into a known structure and scaling its cell", "space_group": "C2/m", "cell": {"a": 7.188, "b": 12.44, "c": 7.85, "beta": 107.67}, "sites": [["Ba", "4g", 0, 0.1673, 0], ["La", "2c", 0, 0, 0.5], ["La", "4h", 0, 0.3352, 0.5], ["S", "4i", 0.2617, 0, 0.2902], ["S", "8j", 0.2345, 0.1676, 0.7075]]}}, "notes_on_the_results": {"notes": ["Through its 6 S, Ba shares edges with 3 Ba and 6 La, and corners with 6 La. Through its 6 S, each La shares edges with 4 Ba and 6 La, and corners with 4 Ba.", "No lower state came from starting with parallel spins."], "on_the_method": {"known_error": "On compounds with a large volume per atom in our tests, it missed measured formation enthalpies by 0.06 eV per atom and volumes by 1.7% on average. Its competing phases and elements may have used any of our builds. Put on one zero, their energies agreed within 0.13 meV per atom in nine of ten, but about one magnetic run in fifty ended in another state."}}, "run_times": {"relaxation_and_ground_state": ["The learned potential PET-MAD, first guess at the structure, which DFT may not use (11 atoms): 10 s on 4 vCPUs (Intel Xeon).", "r²SCAN+rVV10 single point, 2 runs (11 atoms): 16 s (96 k-points, light settings) and 17 s (3×3×3 k-mesh, spin-polarised) on 4 vCPUs (AMD EPYC).", "r²SCAN+rVV10 single point, 3 runs (11 atoms): from 10 s to 14 s (both of those: 96 k-points, spin-polarised, light settings) on 16 vCPUs (AMD EPYC), summing to 35 s.", "r²SCAN+rVV10 relaxation (11 atoms, 5×5×5 k-mesh, 5 steps): 13 s on 16 vCPUs (AMD EPYC).", "r²SCAN+rVV10 single point with band energies (11 atoms, 135 k-points, bands at 209 k-points): 17 s on 16 vCPUs (AMD EPYC).", "Together these used 20 vCPU-minutes."]}}